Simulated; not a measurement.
{"formula": "ScAuGe", "space_group": "P6_3mc", "property": "surface energy and work function", "of": {"face": "(1 0 -1 2)", "terminations": ["half a plane of Au, with Ge at 0.52 Å and 2 Sc at 0.70 Å beneath it as cut", "half a plane of Au, with Ge at 1.17 Å beneath it as cut"]}, "method": {"name": "r²SCAN on a slab", "program": "dft", "known_error": "In our r²SCAN tests, work functions were 0.2 eV too low on average and up to 0.7 (37 faces of 16 crystals), and five elements' mean surface energies within 21% of measurement; compounds' are untested."}, "notes": ["The surface stress is rough: in our test on one face of a metal, it went from 0.8 to 1.9 N/m with the mesh and the thickness.", "The cut leaves half of one plane on each side, and a face that ends in a whole plane can have very different values.", "The cut breaks 15.9 Sc–Au (2.84 to 3.27 Å), 13.6 Sc–Ge (2.86 to 3.24 Å), 9.1 Au–Ge (2.60 to 2.75 Å) and 4.5 Sc–Sc (3.46 Å) bonds per nm², for the two new faces together.", "The slab's two sides differ, so its energy and stress are their means, and any pair of numbers is in the order of the terminations.", "The slab is bare and stoichiometric. A learned potential (PET-OMat) chose its cut and starting positions, from which r²SCAN relaxed it, with its middle held. A reconstruction may have been missed, and no other thickness was tried.", "The values leave out spin–orbit coupling."], "values": {"mean_surface_energy_J_per_m2": 1.27, "work_function_eV": [3.82, 4.43], "mean_tensile_surface_stress_averaged_over_directions_N_per_m": 1.1, "outer_atoms_move_out_from_slab_middle_A": [{"Au": -0.4}, {"Au": -0.63}]}, "structure": {"cell": {"a": 4.324, "c": 6.914}, "sites": [["Sc", "2a", 0, 0, 0], ["Au", "2b", "1/3", "2/3", 0.1949], ["Ge", "2b", "1/3", "2/3", 0.7979]], "relaxed_in": "r²SCAN", "starting_structure": "a measured one from the Crystallography Open Database", "slab": {"atoms": 60, "thickness_A": 12.7, "surface_cell": {"a": 8.65, "b": 10.19, "gamma": 90.0}}}, "ground_state": {"method": "r²SCAN", "program": "dft", "energy_above_hull_meV_per_atom": 0, "magnetic_order": "none"}, "notes_on_the_results": {"notes": ["Another cut of this face gives 1.26 J/m², as the mean of its two sides."]}, "run_times": {"this_property": ["The learned potential PET-OMat, first guess at the structure, which DFT may not use (6 atoms): 7 s on 4 vCPUs (AMD EPYC).", "The learned potential PET-OMat, screening and relaxations of candidate slabs, 3 runs (at most 112 atoms): from 33 s (1 face) to 3.3 min (12 faces) on 16 vCPUs, summing to 4.7 min.", "r²SCAN relaxation in a fixed cell, 6 runs (cell with vacuum): from 13 s (12 atoms, 81 k-points, 5 steps) to 7.8 min (60 atoms, 20 k-points, 9 steps) on 16 vCPUs (AMD EPYC), summing to 15 min.", "r²SCAN single point, 7 runs: from 37 s (12 atoms, 1,040 k-points) to 3.6 min (60 atoms, 42 k-points, cell with vacuum) on 16 vCPUs, summing to 12 min.", "r²SCAN single point, 4 runs: from 18 s (6 atoms, 1,690 k-points) to 80 s (6 atoms, 1,872 k-points) on 4 vCPUs (AMD EPYC), summing to 3.4 min.", "Together these used 8.5 vCPU-hours.", "These runs were for 6 cuts of its faces together."]}}